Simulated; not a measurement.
{"formula": "Ru2AuGa3", "space_group": "P4/mmm", "property": "electric field gradients and quadrupole couplings", "method": {"name": "r²SCAN", "program": "dft", "known_error": "These runs use's own PAW data, which differ from the ground state's."}, "notes": ["The gradients are for atoms at rest. Vzz is the tensor's principal value of largest size. A coupling is the size of eQVzz/h, for the isotope's tabulated quadrupole moment Q (Stone, IAEA, INDC(NDS)-0833, 2021). A site's number counts its element's sites in the structure's order.", "Spin–orbit coupling is left out, which can move the gradients at and beside Au. In our tests it moved some heavy elements' by next to nothing, and Bi's in Bi₂Se₃ by over half."], "caution": "Some of these results are doubtful; see the notes after them.", "values": {"sites": {"Ru": {"Vzz_1e21_V_per_m2": null}, "Au": {"Vzz_1e21_V_per_m2": -20.8, "asymmetry": 0.0, "Vzz_axis": "along c (towards a neighbouring Ru)", "isotope": "197Au", "quadrupole_coupling_size_MHz": 276, "highest_NQR_line_MHz": 138}, "Ga1": {"Vzz_1e21_V_per_m2": 0.0}, "Ga2": {"Vzz_1e21_V_per_m2": 4.5, "asymmetry": 0.0, "isotope": "69Ga", "quadrupole_coupling_size_MHz": 18.6, "highest_NQR_line_MHz": 9.3}}}, "structure": {"cell": {"a": 3.111, "c": 8.934}, "sites": [["Ru", "2g", 0, 0, 0.3322], ["Au", "1a", 0, 0, 0], ["Ga", "1d", 0.5, 0.5, 0.5], ["Ga", "2h", 0.5, 0.5, 0.1906]], "relaxed_in": "r²SCAN", "starting_structure": "a calculated one from the Alexandria database"}, "ground_state": {"method": "r²SCAN", "program": "dft", "energy_above_hull_meV_per_atom": 58, "magnetic_order": "none"}, "notes_on_the_results": {"notes": ["In 10²¹ V/m², Vzz comes out as +0.66 (asymmetry 0.00) at Ru. That isn't given as a value, since it changes much with the k-points.", "By Löwdin's projections in the DFT code, Au's d orbitals hold 9.58 electrons, and dxy + dx²−y² − (dxz + dyz)/2 − dz² is +0.04, with z along the axis of Vzz. These counts move charge from anions to cations, so they compare only between sites with like neighbours, and to about 0.03 electron. A positive imbalance makes Vzz more positive, but uneven p orbitals, which aren't counted, often outweigh it.", "At Ga1, Vzz is under 0.005 in size, and is counted as zero.", "The gradient at Au is less sure than the known error says. Those of linear gold(I) were 11 to 38% too small, and those of square-planar gold(III) up to 1.9 mm/s off, most of all where the measured one is near zero.", "At Ga2, a coarser mesh of k-points may change the gradient by up to a quarter, or by 0.04 × 10²¹ V/m² where it is small."]}, "run_times": {"this_property": ["r²SCAN single point with electric field gradients (6 atoms, 4,732 k-points): 47 s on 4 vCPUs (Intel Xeon).", "r²SCAN single point with electric field gradients on a coarser k-mesh as a check (6 atoms, 2,000 k-points): 36 s on 4 vCPUs (Intel Xeon).", "r²SCAN single point (6 atoms, 968 k-points): 18 s on 4 vCPUs (AMD EPYC).", "Together these used 6.7 vCPU-minutes."]}}